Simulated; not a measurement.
{"material": "amorphous SiO₂/largely crystalline HfO₂ with an oxide layer of 50% In and 50% Mo", "family": "dipole layers between amorphous silica and largely crystalline hafnia", "design": {"dopant": "Mo", "codopant": "In", "share": 50}, "added_cations_1e14_per_cm2": {"In": 3.63, "Mo": 3.63}, "method": "Learned potentials made this structure. NEP89 quenched the two films, and PET-MAD relaxed them, and then, with every mass set to 25 u, melted the middle of the stack at 5000 K, held it at 3200 K for 4.5 ps, cooled it to 1400 K in 9 ps and then to 100 K, and relaxed it. r²SCAN at 500 eV (PAW, Γ point, dipole correction) then relaxed it for up to 12 steps, towards 0.12 eV/Å. Atoms tagged 0 stayed where the potentials put them, and those tagged 2 moved as one body. The undoped stacks' and crystalline oxides' values were calculated beforehand in the DFT code, with the same PAW files. A threshold shift is the vacuum step of a blank, which is the same stack with a layer of HfO₂, less this stack's.", "check_against_measurements": "This method missed its check: for six elements, differences between mean shifts were 0.32 V off, where 0.25 was allowed and predicting no change gives 0.44. That supports a large change's direction, and not its size. The other quantities are unchecked. No measured shift was compared for In. No measured shift was compared for Mo.", "limits": "There is no silicon channel, gate metal or fixed charge, and the layer was put at the interface by hand. The potentials have no explicit long-range electrostatics. PET-MAD's energies favour large dipoles more than r²SCAN's do, so it probably exaggerates differences between layers. The slab's free faces can set its gap. The melt's height is fixed by an assumed volume for each oxide, which the added thickness mostly repeats.", "note": "This is one small glass. Its step scatters from glass to glass by 0.6 to 1.2 V, depending on the layer, so only the mean of many is a prediction. A state's shares are as the DFT code divides it among the atoms, and another division would give other shares.", "zero_of_the_shifts": "The blank only adds HfO₂ to HfO₂, which should shift nothing, yet its vacuum step lies 0.26 ± 0.05 V from that of the stack with no layer, for an unknown cause. So the zero of these shifts is unsure by about that much, and those from the blank were mostly more negative than the measured ones. This layer's mean shift is negative from the blank and positive from the stack with no layer, so the calculation doesn't show which way it moves a threshold.", "threshold_shift_of_all_cells_V": {"mean": -0.236, "standard_error": 0.079, "cells": 126, "mean_from_the_stack_with_no_layer": 0.022}, "r2SCAN": {"vacuum_step_hafnia_less_silica_eV": -0.65, "slab_gap_eV": 1.751, "highest_filled_state_shares": {"Si": 0.0, "O": 0.95, "Hf": 0.05, "In": 0.0, "Mo": 0.0}, "lowest_empty_state_shares": {"Si": 0.0, "O": 0.37, "Hf": 0.04, "In": 0.02, "Mo": 0.58}, "threshold_shift_V": -1.134, "largest_force_left_eV_per_angstrom": 0.095, "dopants": {"In": {"effective_coordination_number": 4.86, "oxygen_bond_angstrom": 2.121, "share_of_its_oxygens_on_Si": 0.6, "share_of_its_oxygens_on_Hf": 0.2}, "Mo": {"effective_coordination_number": 4.48, "oxygen_bond_angstrom": 1.839, "share_of_its_oxygens_on_Si": 0.25, "share_of_its_oxygens_on_Hf": 0.45}}, "Si_O_Si_bridges": 40, "oxygens_on_one_Si": 17, "O_O_bonds": 0}, "structure_from_the_learned_potentials": {"cell_angstrom": [10.5, 10.5, 30.0], "elements": "Si Si Si O O Si O Si O O O O O Si O Si O Si O O O Si O O Si O O O O O Si Si Si O Si Si O Si O O O O Si O Si O O O O O Si Si O O O Si Si O O O Si O O Si O O O O O O O O O O Hf O Hf Hf Hf O O Hf O O O O O O Hf Hf O Hf Hf O O Hf Hf O O Hf Hf Hf O O O Hf O Hf O Hf Hf O O O O O Hf O O Hf O O O O O O O O O O Hf O O O O O Hf O O Hf O O O Hf O O In O In O O O O O O O O O In Mo O O Mo O O Mo In O O Mo", "tags": "01111111100001010101110111110010001100111110011111000000000100001001011121112222112112211221212212122121211122121112112211112121121122212122222111111111111111111111111111", "positions_angstrom": [[6.223, 4.49, 6.63], [6.031, 4.654, 9.671], [8.33, 5.71, 11.543], [6.129, 3.532, 14.288], [9.894, 0.682, 11.716], [8.714, 8.336, 12.746], [1.018, 5.013, 9.301], [1.292, 5.863, 18.432], [3.65, 3.57, 16.64], [4.187, 0.811, 5.979], [7.568, 8.087, 6.081], [6.368, 3.982, 8.158], [7.666, 4.291, 5.882], [2.03, 8.471, 10.084], [9.73, 7.758, 7.562], [4.136, 2.539, 11.199], [4.166, 2.169, 8.173], [3.563, 9.703, 15.42], [9.373, 4.705, 7.816], [7.808, 7.217, 12.024], [4.826, 9.788, 16.421], [1.562, 8.758, 17.508], [4.89, 8.663, 6.434], [1.136, 2.655, 16.227], [8.278, 0.624, 12.018], [5.204, 6.105, 9.808], [1.896, 9.591, 11.346], [4.428, 1.996, 12.744], [3.679, 10.112, 8.273], [10.27, 10.38, 7.29], [7.092, 10.025, 9.542], [9.988, 9.17, 8.304], [6.169, 7.696, 6.89], [6.127, 0.39, 8.455], [5.256, 7.749, 9.71], [0.765, 5.712, 10.754], [9.416, 6.224, 5.532], [9.2, 7.764, 6.027], [9.847, 3.202, 10.165], [7.915, 9.751, 12.817], [1.59, 0.932, 12.781], [7.385, 4.981, 10.468], [0.506, 10.09, 12.378], [8.571, 9.499, 8.981], [10.389, 3.931, 8.829], [3.666, 8.21, 9.826], [7.466, 0.675, 10.647], [5.212, 3.549, 10.557], [2.914, 0.729, 15.182], [3.0, 5.591, 14.788], [9.216, 4.729, 6.186], [3.746, 9.859, 6.653], [6.428, 7.874, 8.513], [5.076, 3.48, 6.024], [2.205, 9.547, 6.112], [0.645, 10.102, 5.956], [0.906, 2.618, 6.287], [0.977, 9.071, 8.924], [0.717, 1.18, 5.484], [1.597, 7.087, 10.708], [3.995, 2.358, 6.553], [5.842, 6.102, 6.592], [2.51, 2.918, 6.161], [4.596, 0.791, 8.936], [4.419, 0.952, 10.539], [0.59, 2.769, 7.907], [10.373, 3.712, 5.61], [0.029, 8.529, 17.016], [10.183, 8.895, 5.261], [3.944, 9.237, 13.907], [2.634, 2.777, 10.846], [10.151, 8.672, 12.063], [9.804, 4.77, 22.916], [8.083, 6.156, 16.5], [6.093, 1.749, 20.063], [4.583, 6.085, 21.05], [1.055, 0.635, 23.209], [6.304, 8.543, 24.306], [2.8, 3.296, 24.309], [6.304, 10.017, 22.917], [4.995, 3.598, 19.984], [0.48, 1.604, 17.976], [6.304, 2.045, 22.724], [7.714, 0.485, 21.053], [6.401, 7.417, 19.345], [4.552, 2.0, 24.682], [1.054, 2.005, 24.682], [6.822, 5.205, 18.378], [8.029, 3.538, 18.183], [9.804, 3.298, 24.309], [2.805, 10.02, 22.923], [9.78, 6.979, 20.599], [6.301, 3.295, 24.308], [8.059, 5.887, 21.091], [1.054, 7.253, 24.682], [9.807, 8.548, 24.311], [6.468, 0.097, 17.103], [2.804, 2.047, 22.723], [1.977, 7.404, 18.405], [4.554, 0.633, 23.208], [4.552, 5.881, 23.202], [9.369, 9.444, 15.716], [6.307, 7.293, 22.72], [9.571, 0.48, 18.784], [8.05, 2.0, 24.68], [9.756, 10.207, 20.544], [7.47, 3.388, 20.108], [3.511, 3.327, 18.607], [8.055, 7.25, 24.675], [1.053, 5.886, 23.206], [6.494, 9.166, 20.758], [1.05, 4.447, 24.735], [1.972, 2.21, 19.158], [1.124, 0.454, 21.048], [6.295, 10.163, 19.091], [4.552, 4.441, 24.73], [2.935, 0.28, 20.016], [1.101, 6.245, 21.161], [9.81, 2.049, 22.725], [2.805, 8.545, 24.308], [2.546, 5.18, 19.262], [8.401, 4.86, 12.916], [8.271, 3.344, 15.845], [6.887, 1.929, 18.052], [8.052, 4.442, 24.731], [9.894, 3.198, 18.272], [9.806, 10.02, 22.922], [0.196, 10.067, 14.067], [1.347, 5.173, 17.004], [6.303, 4.767, 22.916], [2.885, 7.032, 20.575], [0.28, 8.595, 20.112], [4.555, 7.248, 24.675], [2.803, 7.297, 22.722], [9.815, 7.299, 22.723], [1.859, 10.162, 18.295], [8.053, 5.882, 23.204], [4.767, 0.491, 21.118], [2.801, 4.769, 22.92], [8.054, 0.631, 23.209], [4.556, 9.69, 24.733], [8.052, 9.692, 24.734], [1.056, 9.695, 24.739], [6.33, 5.194, 20.353], [4.323, 1.437, 18.85], [7.812, 1.794, 13.057], [3.546, 0.066, 12.462], [9.684, 6.107, 10.786], [4.138, 2.55, 14.879], [10.246, 2.345, 13.871], [7.593, 8.755, 16.983], [8.356, 8.583, 20.746], [7.995, 0.482, 15.676], [2.214, 3.075, 14.144], [5.384, 6.983, 16.725], [8.939, 7.883, 14.328], [5.828, 1.507, 15.579], [1.106, 4.825, 12.029], [0.744, 2.844, 11.66], [7.293, 2.332, 14.757], [3.519, 8.853, 20.228], [2.45, 8.762, 16.138], [6.841, 7.064, 17.528], [0.121, 0.541, 16.202], [10.266, 5.96, 18.917], [0.947, 1.466, 14.735], [8.803, 5.699, 14.677], [6.067, 9.014, 10.463], [0.275, 5.134, 14.645], [1.79, 4.553, 15.32]]}, "structure_after_r2SCAN": {"cell_angstrom": [10.5, 10.5, 30.0], "elements": "Si Si Si O O Si O Si O O O O O Si O Si O Si O O O Si O O Si O O O O O Si Si Si O Si Si O Si O O O O Si O Si O O O O O Si Si O O O Si Si O O O Si O O Si O O O O O O O O O O Hf O Hf Hf Hf O O Hf O O O O O O Hf Hf O Hf Hf O O Hf Hf O O Hf Hf Hf O O O Hf O Hf O Hf Hf O O O O O Hf O O Hf O O O O O O O O O O Hf O O O O O Hf O O Hf O O O Hf O O In O In O O O O O O O O O In Mo O O Mo O O Mo In O O Mo", "tags": "01111111100001010101110111110010001100111110011111000000000100001001011121112222112112211221212212122121211122121112112211112121121122212122222111111111111111111111111111", "positions_angstrom": [[6.223, 4.49, 6.63], [6.104, 4.703, 9.666], [8.417, 5.834, 11.491], [6.332, 3.692, 14.117], [10.045, 0.756, 11.6], [8.847, 8.453, 12.701], [1.039, 5.011, 9.256], [1.584, 6.109, 18.247], [3.856, 3.81, 16.427], [4.187, 0.811, 5.979], [7.568, 8.087, 6.081], [6.368, 3.982, 8.158], [7.666, 4.291, 5.882], [2.079, 8.493, 10.048], [9.73, 7.758, 7.562], [4.227, 2.616, 11.166], [4.166, 2.169, 8.173], [3.808, 9.858, 15.309], [9.373, 4.705, 7.816], [7.924, 7.351, 11.974], [5.071, 10.011, 16.291], [1.799, 9.006, 17.379], [4.89, 8.663, 6.434], [1.367, 2.858, 16.051], [8.43, 0.732, 11.923], [5.239, 6.127, 9.831], [2.007, 9.623, 11.291], [4.576, 2.062, 12.676], [3.679, 10.112, 8.273], [10.27, 10.38, 7.29], [7.11, 10.052, 9.539], [9.988, 9.17, 8.304], [6.169, 7.696, 6.89], [6.127, 0.39, 8.455], [5.289, 7.766, 9.721], [0.808, 5.758, 10.687], [9.416, 6.224, 5.532], [9.2, 7.764, 6.027], [9.858, 3.224, 10.17], [8.089, 9.893, 12.791], [1.769, 1.02, 12.658], [7.458, 5.09, 10.433], [0.653, 10.173, 12.285], [8.571, 9.499, 8.981], [10.389, 3.931, 8.829], [3.711, 8.225, 9.79], [7.533, 0.72, 10.603], [5.346, 3.574, 10.547], [3.12, 0.87, 15.021], [3.265, 5.705, 14.452], [9.216, 4.729, 6.186], [3.746, 9.859, 6.653], [6.428, 7.874, 8.513], [5.076, 3.48, 6.024], [2.205, 9.547, 6.112], [0.645, 10.102, 5.956], [0.906, 2.618, 6.287], [0.977, 9.071, 8.924], [0.717, 1.18, 5.484], [1.679, 7.101, 10.661], [3.995, 2.358, 6.553], [5.842, 6.102, 6.592], [2.51, 2.918, 6.161], [4.596, 0.791, 8.936], [4.439, 0.998, 10.521], [0.59, 2.769, 7.907], [10.373, 3.712, 5.61], [0.274, 8.768, 16.858], [10.183, 8.895, 5.261], [4.205, 9.336, 13.822], [2.744, 2.924, 10.804], [10.273, 8.768, 11.994], [10.1, 5.131, 22.676], [8.442, 6.383, 16.487], [6.424, 2.046, 19.844], [4.886, 6.399, 20.816], [1.351, 0.996, 22.969], [6.6, 8.905, 24.066], [3.096, 3.658, 24.068], [6.6, 10.379, 22.677], [5.276, 3.852, 19.814], [0.743, 1.895, 17.826], [6.599, 2.406, 22.484], [8.001, 0.823, 20.828], [6.676, 7.731, 19.124], [4.848, 2.362, 24.441], [1.35, 2.367, 24.442], [6.957, 5.455, 18.176], [8.31, 3.872, 17.957], [10.099, 3.66, 24.069], [3.101, 10.381, 22.683], [10.055, 7.284, 20.357], [6.596, 3.657, 24.068], [8.338, 6.207, 20.846], [1.35, 7.615, 24.442], [10.103, 8.909, 24.07], [6.694, 0.385, 16.95], [3.1, 2.409, 22.483], [2.25, 7.661, 18.266], [4.849, 0.995, 22.968], [4.847, 6.243, 22.962], [9.566, 9.642, 15.605], [6.603, 7.655, 22.479], [9.812, 0.786, 18.587], [8.345, 2.362, 24.44], [10.024, 10.501, 20.337], [7.781, 3.694, 19.89], [3.814, 3.593, 18.416], [8.35, 7.612, 24.435], [1.349, 6.248, 22.966], [6.77, 9.468, 20.588], [1.346, 4.809, 24.495], [2.281, 2.491, 18.968], [1.402, 0.732, 20.798], [6.587, 10.456, 18.911], [4.848, 4.803, 24.49], [3.239, 0.578, 19.8], [1.39, 6.608, 20.917], [10.106, 2.411, 22.485], [3.1, 8.907, 24.068], [2.842, 5.424, 19.065], [8.542, 5.004, 12.866], [8.503, 3.664, 15.639], [7.207, 2.238, 17.85], [8.348, 4.804, 24.491], [10.175, 3.502, 18.049], [10.102, 10.381, 22.682], [0.406, 10.192, 13.973], [1.705, 5.499, 16.784], [6.599, 5.128, 22.676], [3.191, 7.336, 20.347], [0.475, 8.903, 19.753], [4.851, 7.61, 24.435], [3.098, 7.658, 22.482], [10.11, 7.661, 22.482], [2.13, 10.436, 18.098], [8.348, 6.243, 22.964], [5.059, 0.821, 20.886], [3.096, 5.131, 22.68], [8.349, 0.993, 22.969], [4.852, 10.052, 24.493], [8.348, 10.053, 24.494], [1.352, 10.057, 24.498], [6.61, 5.456, 20.169], [4.641, 1.706, 18.574], [8.02, 1.969, 12.893], [3.701, 0.106, 12.382], [9.748, 6.213, 10.685], [4.369, 2.73, 14.716], [10.467, 2.458, 13.728], [7.837, 9.048, 16.807], [8.617, 8.893, 20.586], [8.24, 0.8, 15.499], [2.421, 3.199, 13.988], [5.694, 7.246, 16.468], [9.115, 8.027, 14.274], [6.063, 1.754, 15.449], [1.123, 4.884, 11.969], [0.844, 2.902, 11.593], [7.549, 2.547, 14.592], [3.818, 9.157, 20.0], [2.698, 8.926, 16.019], [7.105, 7.325, 17.356], [0.333, 0.768, 16.064], [10.551, 6.204, 18.71], [1.193, 1.607, 14.606], [9.044, 5.814, 14.628], [6.088, 9.047, 10.466], [0.524, 5.315, 14.508], [2.065, 4.747, 15.135]]}, "run_times": ["melt and quench of 2 cells with the learned potential PET-MAD, 64 runs (170 atoms): 1,964 to 9,350 s each on 4 vCPUs (AMD EPYC, Intel Xeon).", "r²SCAN relaxation, 128 runs (170 atoms): 116 to 1,309 s each on 16 vCPUs (AMD EPYC, Intel Xeon).", "HSE06 single point, 4 runs (170 atoms): 805 to 995 s each on 16 vCPUs (Intel Xeon)."]}